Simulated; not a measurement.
{"formula": "LiSr3AuO6", "space_group": "R-3c", "property": "electric field gradients and quadrupole couplings", "method": {"name": "r²SCAN", "program": "dft", "known_error": "These runs use's own PAW data, which differ from the ground state's."}, "notes": ["The gradients are for atoms at rest. Vzz is the tensor's principal value of largest size. A coupling is the size of eQVzz/h, for the isotope's tabulated quadrupole moment Q (Stone, IAEA, INDC(NDS)-0833, 2021).", "Spin–orbit coupling is left out, which can move the gradients at and beside Au. In our tests it moved some heavy elements' by next to nothing, and Bi's in Bi₂Se₃ by over half.", "The remaining notes are on the crystal's structure and ground state.", "In our tests on compounds of Rh, Ir, Pd, Pt or Au with oxygen or a halogen, the gap in r²SCAN was typically 30 to 50% narrower than HSE06's, which may itself be too wide."], "values": {"sites": {"Li": {"Vzz_1e21_V_per_m2": -0.056, "asymmetry": 0.0, "isotope": "7Li", "quadrupole_coupling_size_MHz": 0.054, "highest_NQR_line_MHz": 0.027}, "Sr": {"Vzz_1e21_V_per_m2": -4.66, "asymmetry": 0.64, "isotope": "87Sr", "quadrupole_coupling_size_MHz": 34.4, "highest_NQR_line_MHz": 5.53}, "Au": {"Vzz_1e21_V_per_m2": -1.32, "asymmetry": 0.0, "Vzz_axis": "along c", "isotope": "197Au", "quadrupole_coupling_size_MHz": 17.4, "highest_NQR_line_MHz": 8.71}, "O": {"Vzz_1e21_V_per_m2": 15.7, "asymmetry": 0.06, "isotope": "17O", "quadrupole_coupling_size_MHz": 9.74, "highest_NQR_line_MHz": 2.92}}}, "structure": {"cell": {"a": 9.657, "c": 11.214}, "sites": [["Li", "6a", 0, 0, 0.25], ["Sr", "18e", 0.3597, 0, 0.25], ["Au", "6b", 0, 0, 0], ["O", "36f", 0.0225, 0.1768, 0.3927]], "relaxed_in": "r²SCAN", "starting_structure": "a calculated one from the Open Quantum Materials Database"}, "ground_state": {"method": "r²SCAN", "program": "dft", "energy_above_hull_meV_per_atom": 0, "magnetic_order": "none"}, "notes_on_the_results": {"notes": ["By Löwdin's projections in the DFT code, Au's d orbitals hold 8.59 electrons, and dxy + dx²−y² − (dxz + dyz)/2 − dz² is +0.04, with z along the axis of Vzz. These counts move charge from anions to cations, so they compare only between sites with like neighbours, and to about 0.03 electron. A positive imbalance makes Vzz more positive, but uneven p orbitals, which aren't counted, often outweigh it.", "The gradient at Au is less sure than the known error says. Those of linear gold(I) were 11 to 38% too small, and those of square-planar gold(III) up to 1.9 mm/s off, most of all where the measured one is near zero."]}, "run_times": {"this_property": ["r²SCAN single point with electric field gradients (22 atoms, 128 k-points): 34 s on 4 vCPUs (Intel Xeon).", "r²SCAN single point (22 atoms, 128 k-points): 32 s on 4 vCPUs (Intel Xeon).", "Together these used 4.4 vCPU-minutes."]}}